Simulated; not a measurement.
{"formula": "Fe2NbGe", "space_group": "Fm-3m", "property": "Bader charges", "method": {"name": "r²SCAN, with Bader's analysis of the density", "program": "our DFT code", "known_error": "In our tests on over 100 crystals, our DFT code's and VASP's mean charges of an element differed by 0.01 e in the median, and by about 0.3 e at most, in perchlorates, where our DFT code's match a calculation with all the electrons."}, "notes": ["A Bader charge is not an oxidation state: in a salt it's usually smaller, and in an alloy it also counts how the atoms share the space.", "Our own script averages the atoms' charges, and gives any maximum of the density on a bond between two like atoms of a non-metal or metalloid to those atoms.", "Electrons between the atoms, as in an electride, count as an atom's unless the density has a maximum there.", "The remaining notes are on the crystal's structure and ground state.", "r²SCAN puts the magnetic metals Cr, Fe and Co too low in energy beside many of their compounds, so one that has been made can seem unstable, most of all where that element is among its competing phases.", "r²SCAN can give a metal moments that are too large, or that the real one lacks, and can choose the wrong order."], "caution": "The crystal's structure or ground state is in some doubt; see the notes after the results.", "structure": {"cell": {"a": 5.954}, "sites": [["Fe", "8c", 0.25, 0.25, 0.25], ["Nb", "4a", 0, 0, 0], ["Ge", "4b", 0.5, 0.5, 0.5]], "relaxed_in": "r²SCAN", "starting_structure": "a calculated one from the Alexandria database"}, "values": {"mean_charges_e": {"Fe": -0.22, "Nb": 0.93, "Ge": -0.48}, "mean_basin_volumes_Å3": {"Fe": 12.1, "Nb": 13.3, "Ge": 15.3}}, "ground_state": {"method": "r²SCAN", "program": "our DFT code", "energy_above_hull_meV_per_atom": 177, "magnetic_order": "antiferromagnetic"}, "notes_on_the_results": {"notes": ["The remaining notes are on the crystal's structure and ground state.", "In its magnetic order, a distortion strains the crystal by up to 2.6%, which is averaged out in the structure that is given."]}, "run_times": {"this_property": ["Our DFT code, r²SCAN single point with Bader charges (8 atoms, 768 k-points, spin-polarised): 2.6 min on 4 vCPUs (Intel Xeon)."]}}